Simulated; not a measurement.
{"series": "Ag through openings in monolayer GaSe", "what_changes": "the opening", "about": "These values are gathered from the members' own records, and the series may have further members that aren't given here. A pair of members is compared in the methods that have both. The methods disagree on it if two put it in opposite orders, each by more than any stated margin, and it's otherwise too close to tell if one is within that margin. Signs are counted likewise. A percentage is null where the mean size is within the margin. Agreement between methods doesn't show that they're right.", "quantities": [{"quantity": "the barrier for one neutral atom to pass through, from where it lands on the upper face (0 where it falls into the opening; a low one can hide a deep trap, as it leaves out the energy to get away), in eV", "methods_and_checks": ["Plane-wave PAW DFT in our DFT code, on a neutral, free-standing sheet. r²SCAN+rVV10 (in TaS₂ and NbS₂, rev-vdW-DF2) relaxed the minima and paths, which the learned potential PET-MAD-S 1.6 proposed, and the other functionals are single points at its structures. The barriers are unchecked, as we found no measured one for a metal's passage through a known opening. Against related measurements, mostly on supported sheets or bulk crystals, r²SCAN+rVV10 missed two of our marks. Taking a top under the free atom's energy plus 0.3 eV as passable, it gave 4 of 5 reported outcomes (3 of them inferred with DFT's help), but not the only one that was blocked, Au at bilayer silica. For K on graphene it gave a binding 46% (0.46 eV) stronger, and a height just over 7% lower, than those on graphite, against marks of 25% and 7%. It met our marks on 6 bond lengths in graphene's holes (1.2% off on average; 4 are EXAFS fits of N-doped carbon powders) and on adatoms' sites and magnetism (5 of 6 right, but not Co's site). The search can miss a lower path or minimum. A second one, with other random starts and twice the effort, moved 5 of 58 random cases' barriers by over 0.1 eV: one down by 0.4 eV (53%), and four up by 8 to 14%. Another learned potential led DFT to a barrier over 0.1 eV lower in 2 of 27 (by 4 to 5%), and to such a deeper minimum in 1 of 28 (by 7% of its binding). Cells about twice as large moved 10 barriers by 0.05 eV on average (1.5% of their mean, but 45% of the smallest), and their binding energies by up to 7%, though the cases that depend most on the k-mesh weren't among them. In 4 cases VASP, on the same structures, differed by up to 0.02 eV in the barrier (at most 8%) and up to 0.13 eV in the binding energy (29% of that one)."], "members": [{"member": "no defect", "r²SCAN+rVV10": 1.2, "HSE06+rVV10": 1.32, "rev-vdW-DF2": 1.36, "RPBE": 1.68}, {"member": "one Se vacancy in the upper face", "note": "On the way from below the atom meets a trap, out of which it has to climb about 1.2 eV in r²SCAN+rVV10, more than the barrier from that side.", "r²SCAN+rVV10": 1.94, "HSE06+rVV10": 1.77, "rev-vdW-DF2": 1.59, "RPBE": 1.63}], "agreement": {"margin": 0.1, "all methods": {"on_each_member's_sign": {"agree": 2, "disagree": 0}, "on_each_pair's_order": {"agree": 0, "disagree": 0, "too_close_to_tell": 1}}, "HSE06+rVV10 against r²SCAN+rVV10": {"on_each_member's_sign": {"agree": 2, "disagree": 0}, "on_each_pair's_order": {"agree": 1, "disagree": 0}, "mean_difference": -0.025, "mean_absolute_difference_as_percent_of_the_mean_size": 9.2, "mean_absolute_difference_in_changes_between_members_as_percent_of_their_mean_size": 39.2}, "rev-vdW-DF2 against r²SCAN+rVV10": {"on_each_member's_sign": {"agree": 2, "disagree": 0}, "on_each_pair's_order": {"agree": 1, "disagree": 0}, "mean_difference": -0.095, "mean_absolute_difference_as_percent_of_the_mean_size": 16.2, "mean_absolute_difference_in_changes_between_members_as_percent_of_their_mean_size": 68.9}, "RPBE against r²SCAN+rVV10": {"on_each_member's_sign": {"agree": 2, "disagree": 0}, "on_each_pair's_order": {"agree": 0, "disagree": 0, "too_close_to_tell": 1}, "mean_difference": 0.085, "mean_absolute_difference_as_percent_of_the_mean_size": 25.2, "mean_absolute_difference_in_changes_between_members_as_percent_of_their_mean_size": 106.8}}}, {"quantity": "the atom's binding energy in the deepest minimum that was found at the opening with the sheet's atoms in their places, from the free atom (positive where it binds), in eV", "methods_and_checks": ["Plane-wave PAW DFT in our DFT code, on a neutral, free-standing sheet. r²SCAN+rVV10 (in TaS₂ and NbS₂, rev-vdW-DF2) relaxed the minima and paths, which the learned potential PET-MAD-S 1.6 proposed, and the other functionals are single points at its structures. The barriers are unchecked, as we found no measured one for a metal's passage through a known opening. Against related measurements, mostly on supported sheets or bulk crystals, r²SCAN+rVV10 missed two of our marks. Taking a top under the free atom's energy plus 0.3 eV as passable, it gave 4 of 5 reported outcomes (3 of them inferred with DFT's help), but not the only one that was blocked, Au at bilayer silica. For K on graphene it gave a binding 46% (0.46 eV) stronger, and a height just over 7% lower, than those on graphite, against marks of 25% and 7%. It met our marks on 6 bond lengths in graphene's holes (1.2% off on average; 4 are EXAFS fits of N-doped carbon powders) and on adatoms' sites and magnetism (5 of 6 right, but not Co's site). The search can miss a lower path or minimum. A second one, with other random starts and twice the effort, moved 5 of 58 random cases' barriers by over 0.1 eV: one down by 0.4 eV (53%), and four up by 8 to 14%. Another learned potential led DFT to a barrier over 0.1 eV lower in 2 of 27 (by 4 to 5%), and to such a deeper minimum in 1 of 28 (by 7% of its binding). Cells about twice as large moved 10 barriers by 0.05 eV on average (1.5% of their mean, but 45% of the smallest), and their binding energies by up to 7%, though the cases that depend most on the k-mesh weren't among them. In 4 cases VASP, on the same structures, differed by up to 0.02 eV in the barrier (at most 8%) and up to 0.13 eV in the binding energy (29% of that one)."], "members": [{"member": "no defect", "r²SCAN+rVV10": 0.64, "HSE06+rVV10": 0.53, "rev-vdW-DF2": 0.6, "RPBE": 0.05}, {"member": "one Se vacancy in the upper face", "r²SCAN+rVV10": 2.4, "HSE06+rVV10": 2.1, "rev-vdW-DF2": 1.9, "RPBE": 1.11}], "agreement": {"margin": 0.1, "all methods": {"on_each_member's_sign": {"agree": 1, "disagree": 0, "too_close_to_tell": 1}, "on_each_pair's_order": {"agree": 1, "disagree": 0}}, "HSE06+rVV10 against r²SCAN+rVV10": {"on_each_member's_sign": {"agree": 2, "disagree": 0}, "on_each_pair's_order": {"agree": 1, "disagree": 0}, "mean_difference": -0.205, "mean_absolute_difference_as_percent_of_the_mean_size": 13.5, "mean_absolute_difference_in_changes_between_members_as_percent_of_their_mean_size": 10.8}, "rev-vdW-DF2 against r²SCAN+rVV10": {"on_each_member's_sign": {"agree": 2, "disagree": 0}, "on_each_pair's_order": {"agree": 1, "disagree": 0}, "mean_difference": -0.27, "mean_absolute_difference_as_percent_of_the_mean_size": 17.8, "mean_absolute_difference_in_changes_between_members_as_percent_of_their_mean_size": 26.1}, "RPBE against r²SCAN+rVV10": {"on_each_member's_sign": {"agree": 1, "disagree": 0, "too_close_to_tell": 1}, "on_each_pair's_order": {"agree": 1, "disagree": 0}, "mean_difference": -0.94, "mean_absolute_difference_as_percent_of_the_mean_size": 61.8, "mean_absolute_difference_in_changes_between_members_as_percent_of_their_mean_size": 39.8}}}]}